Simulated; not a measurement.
{"formula": "SrAgZn", "space_group": "Imm2", "property": "surface energy and work function", "of": {"face": "(1 0 1)", "terminations": ["half a plane of Ag, with Sr at 1.18 Å beneath it as cut", "half a plane of Ag, with 2 Zn at 1.33 Å beneath it as cut"]}, "method": {"name": "r²SCAN on a slab", "program": "dft", "known_error": "In our r²SCAN tests, work functions were 0.2 eV too low on average and up to 0.7 (37 faces of 16 crystals), and five elements' mean surface energies within 21% of measurement; compounds' are untested."}, "notes": ["The surface stress is rough: in our test on one face of a metal, it went from 0.8 to 1.9 N/m with the mesh and the thickness.", "The cut leaves half of one plane on each side, and a face that ends in a whole plane can have very different values.", "The cut breaks 16.4 Sr–Ag (3.27 to 3.46 Å), 11.0 Sr–Zn (3.24 to 3.56 Å), 8.2 Ag–Zn (2.71 to 2.79 Å) and 2.7 Sr–Sr (4.02 Å) bonds per nm², for the two new faces together.", "The slab's two sides differ, so its energy and stress are their means, and any pair of numbers is in the order of the terminations.", "The slab is bare and stoichiometric. A learned potential (PET-OMat) chose its cut and starting positions, from which r²SCAN relaxed it, with its middle held. A reconstruction may have been missed, and no other thickness was tried."], "structure": {"cell": {"a": 4.69, "b": 7.884, "c": 7.992}, "sites": [["Sr", "2a", 0, 0, 0], ["Sr", "2b", 0, 0.5, 0.0918], ["Ag", "4d", 0, 0.1989, 0.3838], ["Zn", "4d", 0, 0.3164, 0.7134]], "relaxed_in": "r²SCAN", "starting_structure": "a calculated one from the Open Quantum Materials Database", "slab": {"atoms": 48, "thickness_A": 16.2, "surface_cell": {"a": 7.88, "b": 9.27, "gamma": 90.0}}}, "values": {"mean_surface_energy_J_per_m2": 0.82, "work_function_eV": [3.21, 3.81], "mean_tensile_surface_stress_averaged_over_directions_N_per_m": 0.0, "outer_atoms_move_out_from_slab_middle_A": [{"Ag": -0.21}, {"Ag": -0.33}]}, "ground_state": {"method": "r²SCAN", "program": "dft", "energy_above_hull_meV_per_atom": 11, "magnetic_order": "none"}, "notes_on_the_results": {"notes": ["Another cut of this face gives 0.82 J/m², as the mean of its two sides."]}, "run_times": {"this_property": ["The learned potential PET-OMat, first guess at the structure, which DFT may not use (6 atoms): 12 s on 4 vCPUs (AMD EPYC).", "The learned potential PET-OMat, screening and relaxations of candidate slabs, 3 runs (at most 112 atoms): from 36 s (1 face) to 2.3 min (12 faces) on 16 vCPUs, summing to 3.8 min.", "r²SCAN relaxation in a fixed cell, 6 runs (cell with vacuum): from 34 s (18 atoms, 64 k-points, 4 steps) to 3.8 min (48 atoms, 20 k-points, 6 steps) on 16 vCPUs (Intel Xeon), summing to 12 min.", "r²SCAN single point, 12 runs: from 23 s (6 atoms, 1,377 k-points) to 3.5 min (48 atoms, 45 k-points, cell with vacuum) on 16 vCPUs, summing to 17 min.", "Together these used 8.9 vCPU-hours.", "These runs were for 6 cuts of its faces together."]}}